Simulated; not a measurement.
{"formula": "TlAmTe2", "space_group": "R-3m", "property": "plasma frequency and Fermi velocity", "method": {"name": "r²SCAN+rVV10", "program": "The DFT code and BoltzTraP2 26.3.1", "known_error": "In our tests on 28 metals, its plasma frequencies missed the measured ones by 13% in the median and were mostly too high, most of all in the magnets Fe and FeSn, at 1.7 and 2.6 times the measured."}, "notes": ["BoltzTraP2 interpolated the bands from 612 irreducible k-points. The sums over the Fermi surface are at 300 K, without spin–orbit coupling. The plasma frequency is Drude's, unscreened. All electrons are taken to have one mean free path λ, which isn't calculated. Correlations that make electrons heavier are left out.", "In reality an actinide's 5f bands are much changed by spin–orbit coupling and by correlation, which are left out, so these figures are only a rough guide wherever those bands reach the Fermi level.", "These are the figures of the magnetic order that is given, and can change much with that order.", "The remaining notes are on the crystal's structure and ground state.", "Nearly all the compounds of Am from which the hull is built are copies of like elements' compounds, so a missing competing phase is likelier than usual.", "A partly filled 5f shell has several states in r²SCAN, and a calculation can end in one that is up to 0.1 eV per atom above the lowest, with another gap and another ranking of the magnetic orders. In our tests, r²SCAN's volumes for metals with moments on americium ran from 4 to 15% too large. In our tests against measurement, r²SCAN bound trivalent americium too weakly, by about 0.8 eV for each Am atom, and tetravalent by 0.4. So it can make americium divalent where it really isn't.", "The ground state's moments on americium are the spins alone, without the orbital moments that spin–orbit coupling brings. In trivalent americium, the usual kind, the orbital moment cancels the spin, so americium may really have no moment.", "DFT can miss strong correlation in the 5f bands of americium, so the real states at the Fermi level may be quite different.", "r²SCAN+rVV10 can give a metal moments that are too large, or that the real one lacks, and can choose the wrong order."], "values": {"plasma_frequency_eV": 1.79, "rms_fermi_velocity_1e5_m_per_s": 2.6, "resistivity_times_mean_free_path_1e-16_ohm_m2": 42.0, "lowest_plasma_frequency_eV": 0.23, "highest_plasma_frequency_eV": 2.18, "resistivity_times_mean_free_path_along_best_axis_1e-16_ohm_m2": 28.2, "resistivity_times_mean_free_path_along_worst_axis_1e-16_ohm_m2": null}, "structure": {"cell": {"a": 4.528, "c": 23.761}, "sites": [["Tl", "3a", 0, 0, 0], ["Am", "3b", 0, 0, 0.5], ["Te", "6c", 0, 0, 0.24]], "relaxed_in": "r²SCAN+rVV10", "starting_structure": "a guess, made by putting other elements into another crystal's structure, with its cell estimated from like compounds, by learned potentials and a fit to DFT's volumes"}, "ground_state": {"method": "r²SCAN+rVV10", "program": "dft", "energy_above_hull_meV_per_atom": 12, "magnetic_order": "antiferromagnetic"}, "notes_on_the_results": {"notes": ["The plasma frequency is 2.18 eV in the ab plane and 0.23 along c, with a root mean square of 1.79. On their own k-mesh, these sums have 0.64 states per eV and atom at the Fermi level.", "The resistivity times λ is 28.2 × 10⁻¹⁶ Ω m² in the ab plane and 1800 along c, with a harmonic mean of 42.0. A product of over 999 isn't given as a value, since it is only rough, and the k-mesh's noise can make it far too low."]}, "run_times": {"this_property": ["r²SCAN+rVV10 single point with band energies, 7 runs (8 atoms, 968 k-points, spin-polarised): from 1.8 min (bands at 33 k-points) to 5.2 min (bands at 612 k-points) on 16 vCPUs (Intel Xeon), summing to 22 min.", "BoltzTraP2, band interpolation and Boltzmann transport, 4 runs (8 atoms, 8 bands): from 3 s (33 irreducible k-points) to 5 s (612 irreducible k-points) on 4 vCPUs (Intel Xeon), summing to 14 s.", "Together these used 5.9 vCPU-hours."]}}